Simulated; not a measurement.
{"formula": "Eu(SeO3)Cl", "space_group": "Pnma", "property": "lattice thermal conductivity", "of": {"temperature_K": 300}, "method": {"name": "the phonons' Boltzmann equation with three-phonon, four-phonon and isotope scattering but none by spins, and wave-like tunnelling between branches, on forces from r²SCAN", "program": "The DFT code, phono3py 4.13 and FourPhonon 1.3, with our own scripts for the force constants", "known_error": "In our test of r²SCAN near 300 K on 7 crystals with such strongly damped phonons, it was typically a factor of 1.4 from the measured value, and mostly too low. None of those was a metal or a magnet, or held hydrogen."}, "notes": ["The crystal is taken as perfectly ordered, and any mixing of its elements on one kind of site, as in a solid solution, would usually lower the conductivity, and greatly if their masses differ widely.", "The conductivity is a mean over directions, for the perfect lattice as it is at 0 K, whether or not that survives to this temperature.", "The force constants were fitted to the forces in 30 randomly displaced supercells, with Born charges found by perturbation theory with PBEsol+U, on the crystal as relaxed in that, with a U of 8.8 eV on Eu.", "The strongest bonds set the cubic forces' share, which says little of a loosely held atom.", "The carriers' medians are weighted by the heat that each mode carries, and that of the free path needn't be the product of the other two. These medians follow whichever modes still carry the heat, so more scattering can raise them.", "The carriers' speed along a direction is only its part that way, and the figures that name no direction are of the mean.", "Branches are counted from the lowest at each wavevector.", "The phonons' mesh has 245 wavevectors, and a listed mode's share of the heat is that of all its equivalent wavevectors together. The modes nearest Γ also stand for the longer waves that the mesh misses, so their shares, and those of the lowest frequencies, depend on the mesh. The four-phonon rates are sampled at random, so the lifetime and share of a mode that is scattered mostly that way can be far off.", "Tunnelling between branches is in the conductivity, and is left out of the shares of the heat and of the medians.", "An element's sites are numbered in the order in which the structure lists them.", "The heat capacity and the diffusivity too are the vibrations' alone.", "Wavevectors q are in the reciprocal axes of the conventional cell.", "The remaining notes are on the crystal's structure and ground state.", "r²SCAN puts Eu's filled 4f levels too high, which narrows the gap of a compound of divalent Eu or closes it, and its volume can be 5% too small. It also binds trivalent Eu too weakly, by about 0.6 eV for each Eu atom beyond its usual error, in our test against measurement.", "Beside the open 4f shell of trivalent Ce, Eu or Yb, the gap in r²SCAN usually opens at the 4f levels, and was 4 to 8 times too narrow in our tests on five oxides.", "r²SCAN can choose the wrong magnetic order, or give one to a crystal that really has none."], "caution": "Some of these results are doubtful; see the notes after them.", "structure": {"cell": {"a": 7.311, "b": 7.104, "c": 8.96}, "sites": [["Eu", "4c", 0.1107, 0.25, 0.0402], ["Se", "4c", 0.2139, 0.25, 0.6345], ["Cl", "4c", 0.453, 0.25, 0.1794], ["O", "4c", 0.2567, 0.25, 0.8186], ["O", "8d", 0.1422, 0.5754, 0.0715]], "relaxed_in": "r²SCAN", "starting_structure": "a calculated one from the Materials Project"}, "values": {"conductivity_W_per_m_K": 1.2, "conductivity_by_axis_W_per_m_K": {"a": 0.65, "b": 1.7, "c": 1.2}, "isotopically_pure_conductivity_W_per_m_K": 1.2, "conductivity_in_100_nm_grains_W_per_m_K": 1.0, "conductivity_by_axis_within_one_100_nm_grain_W_per_m_K": {"a": 0.58, "b": 1.5, "c": 1.1}, "frequency_below_which_heat_is_carried_in_100_nm_grains_cm-1": {"50%": 39, "90%": 159}, "percent_of_heat_by_the_lowest_three_branches_in_100_nm_grains": 55, "lattice_thermal_diffusivity_mm2_per_s": 0.67, "isochoric_heat_capacity_MJ_per_m3_K": 1.76, "heat_carriers": {"median_free_path_nm": 8.4, "median_speed_km_per_s": 2.1, "median_lifetime_ps": 3.7, "percent_of_heat_capacity_that_carries_half_the_heat": 1.2}, "heat_carriers_along_the_best_direction": {"median_speed_km_per_s": 2.1, "median_lifetime_ps": 2.2, "percent_of_heat_capacity_that_carries_half_the_heat": 0.84}, "heat_carriers_along_the_worst_direction": {"median_speed_km_per_s": 1.6, "median_lifetime_ps": 5.4, "percent_of_heat_capacity_that_carries_half_the_heat": 0.28}, "frequency_below_which_heat_is_carried_cm-1": {"50%": 37, "90%": 152}, "percent_of_heat_by_frequency_cm-1": {"0 to 25": 22, "25 to 50": 47, "50 to 75": 7, "75 to 100": 6, "100 to 125": 5, "125 to 150": 3, "150 to 175": 3, "175 to 200": 1, "200 to 225": 1, "225 to 250": 1, "over 250": 5}, "percent_of_heat_by_branch": {"1": 18, "2": 26, "3": 16, "4": 9, "5": 1, "6": 1, "7 to 72": 29}, "modes_that_carry_the_most_heat": [{"branch": 3, "at": "q = (1/7, 1/7, 0)", "equivalent_wavevectors": 4, "frequency_cm-1": 37, "speed_km_per_s": 4.9, "lifetime_ps": 7.0, "percent_of_heat": 4.1}, {"branch": 2, "at": "q = (1/7, 1/7, 1/5)", "equivalent_wavevectors": 8, "frequency_cm-1": 35, "speed_km_per_s": 3.5, "lifetime_ps": 5.4, "percent_of_heat": 3.1}, {"branch": 3, "at": "q = (0, 1/7, 0)", "equivalent_wavevectors": 2, "frequency_cm-1": 36, "speed_km_per_s": 5.0, "lifetime_ps": 8.3, "percent_of_heat": 3.0}, {"branch": 2, "at": "q = (1/7, 0, 1/5)", "equivalent_wavevectors": 4, "frequency_cm-1": 16, "speed_km_per_s": 2.1, "lifetime_ps": 23, "percent_of_heat": 2.7}, {"branch": 4, "at": "q = (0, 0, 1/5)", "equivalent_wavevectors": 2, "frequency_cm-1": 34, "speed_km_per_s": 4.2, "lifetime_ps": 7.8, "percent_of_heat": 2.4}, {"branch": 2, "at": "q = (1/7, 0, 0)", "equivalent_wavevectors": 2, "frequency_cm-1": 16, "speed_km_per_s": 2.4, "lifetime_ps": 28, "percent_of_heat": 2.2}, {"branch": 2, "at": "q = (1/7, 1/7, 0)", "equivalent_wavevectors": 4, "frequency_cm-1": 19, "speed_km_per_s": 2.1, "lifetime_ps": 19, "percent_of_heat": 2.2}, {"branch": 4, "at": "q = (1/7, 0, 1/5)", "equivalent_wavevectors": 4, "frequency_cm-1": 41, "speed_km_per_s": 3.8, "lifetime_ps": 5.6, "percent_of_heat": 2.1}], "heat_capacity_weighted_anharmonic_linewidth_percent_of_frequency": 6.0, "that_linewidth_without_four_phonon_scattering_percent": 3.2, "cubic_forces_at_classical_thermal_displacements_percent_of_harmonic": 17, "four_phonon_percent_of_heat_carrying_phonons_scattering": 37, "tunnelling_percent_of_conductivity": 25}, "ground_state": {"method": "r²SCAN", "program": "dft", "energy_above_hull_meV_per_atom": 0, "magnetic_order": "antiferromagnetic", "kind_of_order_is_decided_in_this_method": false}, "notes_on_the_results": {"notes": ["The forces are those of the antiferromagnetic state that was calculated, at 0 K. Its spins then have less symmetry than the crystal, so the fit averages the force constants over their domains, and misses the harmonic forces by 0.4%. Heat that the spins carry is left out, and so is their scattering of phonons. That scattering would lower the lattice's part, above all where the spins are disordered. In our test at 300 K, MnF₂, MnO and MnTe, and NiO and Fe₂O₃ with a U, came out at 0.7 to 1.4 times their measured conductivities, but Cr₂O₃ at 3.4 times.", "The conductivity would be 60% higher without four-phonon scattering, and unchanged in the relaxation-time approximation.", "Our own correction for the longest sound waves, which phono3py's mesh samples poorly, gives 10% of the conductivity.", "The grains' walls are taken to scatter every phonon. The conductivity in grains includes 0.30 W/(m K) of tunnelling, which was calculated again with the walls' scattering added to the modes' widths. The values by axis within one grain include tunnelling.", "Tunnelling isn't calculated again for the mean values without four-phonon scattering and with one isotope of each element, but is held at 0.29 W/(m K).", "By the fitted force constants, the lowest optical mode at Γ is 27 cm⁻¹, moving the atoms mostly along b, with 35% of its kinetic energy on Eu, 32% on Se, 20% on Cl and 13% on O (12% on O2); and the lowest mode of the waves that double the cell, at q = (1/2, 0, 0), is 19 cm⁻¹, moving the atoms mostly along b, with 44% of its kinetic energy on Eu, 25% on Se, 17% on Cl and 14% on O (12% on O2). Under 40 cm⁻¹ the fit can be off by tens of cm⁻¹, and can hide a weak instability. A mode can be low because its atoms are heavy, so these shares needn't show which atom is held most loosely.", "At 300 K its phonons are strongly damped. Heat then also shifts their frequencies, which is left out, and can change the value by a third or more.", "A separate calculation of its harmonic spectrum, by frozen waves, found no imaginary mode at its own wavevectors.", "The remaining notes are on the crystal's structure and ground state.", "Its Eu has a moment of about 6 μB, which marks it as trivalent, or nearly so. The real trivalent ion has no moment in its ground state, since its orbital moment, which is left out here, cancels its spin. r²SCAN also puts its one empty majority-spin 4f level at or just above the Fermi level, which closes any real gap or makes it far too narrow.", "The magnetic order is undecided, since the states that were compared may fill their orbitals differently.", "In its magnetic order, a distortion strains the crystal by up to 0.4% and shifts atoms by up to 0.03 Å, which is averaged out in the structure that is given."]}, "run_times": {"this_property": ["Drawing of randomly displaced supercells: 3 s on 4 vCPUs (AMD EPYC).", "r²SCAN single point, 30 runs (spin-polarised): from 3.9 min (144 atoms, 2×2×2 k-mesh) to 22 min (240 atoms, 2×2×2 k-mesh) on 16 vCPUs, summing to 6.1 h.", "r²SCAN single point, 4 runs (spin-polarised): from 13 min (192 atoms, 16 k-points) to 28 min (240 atoms, 12 k-points) on 32 vCPUs (Intel Xeon), summing to 93 min.", "PBEsol+U single point, 3 runs (48 atoms, spin-polarised): from 21 s (12 k-points) to 47 s (48 k-points) on 16 vCPUs (AMD EPYC), summing to 1.8 min.", "PBEsol+U search for the lowest filling of the orbitals (48 atoms, 4 k-points, spin-polarised, light settings): 3.4 min on 16 vCPUs (AMD EPYC).", "PBEsol+U relaxation (48 atoms, 12 k-points, spin-polarised, 7 steps): 47 s on 16 vCPUs (AMD EPYC).", "PBEsol+U single point with band energies, 3 runs (48 atoms, 48 k-points, spin-polarised): from 41 s (bands at 11 k-points) to 98 s (bands at 56 k-points) on 16 vCPUs (AMD EPYC), summing to 3.4 min.", "PBEsol+U DFPT permittivity and Born charges with their ground state (48 atoms, 16 k-points, 16-point k-mesh for the field's response in a reduced basis, spin-polarised): 19 min on 32 vCPUs (AMD EPYC).", "phono3py and FourPhonon, phonon Boltzmann transport with three-phonon scattering and randomly sampled four-phonon processes, after a fit of force constants to given forces (24 atoms, 245 three-phonon q-points): 6.4 min on 16 vCPUs (Intel Xeon).", "Together these used 161 vCPU-hours."]}}